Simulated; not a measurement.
{"formula": "NH4CdCl3", "space_group": "Pnma", "property": "relaxed structure and formation energy", "method": {"name": "r²SCAN+rVV10", "program": "dft", "known_error": "On molecular and organic crystals with hydrogen in our tests, none with a Hubbard U, it put 14 formation energies 0.1 eV per atom below their measured enthalpies, and made volumes 5% too small, on average. Its competing phases and elements may have used any of our builds. Put on one zero, their energies agreed within 0.13 meV per atom in nine of ten, but about one magnetic run in fifty ended in another state."}, "notes": ["The hull is built from a list of measured and predicted phases of these elements, in the same method. Most of those were relaxed by a learned potential and then loosely by DFT, which in a few left the potential's cell as it was.", "The formation energy leaves out zero-point energy, which matters with so much hydrogen, and in our tests those of compounds rich in N–H bonds lay 0.06 to 0.19 eV per atom below their measured enthalpies.", "A label such as H1 counts that element's sites, in the structure's order.", "Our list of phases has no other structure of this formula, so none was compared.", "The gap in r²SCAN+rVV10 is typically 20 to 30% too narrow, by our tests."], "caution": "Some of these results are doubtful; see the notes after them.", "values": {"formation_energy_eV_per_atom": -0.954, "energy_above_hull_meV_per_atom": 0, "cohesive_energy_eV_per_atom": 3.11, "band_gap_eV": 4.3, "gap_is_direct": false, "least_direct_gap_eV": 4.44, "density_g_per_cm3": 3.01, "volume_Å3_per_atom": 14.53, "magnetic_order": "none", "dimensions_of_bonding": 1, "is_polar": false, "nearest_neighbours_Å": {"N–H": 1.02, "H–Cl": 2.26, "Cd–Cl": 2.54}, "neighbours": {"N": "4 H (2 at 1.02 and 2 at 1.03 Å)", "H1 and H3": "1 N at 1.02 to 1.03 Å, facing 1 Cl at 2.26 to 2.41 Å (N–H···Cl 148 to 154°)", "H2": "1 N at 1.02 Å, facing 2 Cl at 2.61 Å (N–H···Cl 122°)", "Cd": "6 Cl (1 at 2.54, 3 at 2.65 and 2 at 2.71 Å) [CdCl₆ octahedron, angles 83 to 98°]", "Cl1": "2 H at 2.26 Å (bonded to other atoms) and 1 Cd at 2.54 Å", "Cl2": "1 H at 2.41 Å (bonded to another atom) and 2 Cd at 2.65 Å (Cd–Cl–Cd 98°)", "Cl3": "3 Cd (1 at 2.65 and 2 at 2.71 Å)"}, "shortest_distances_of_other_pairs_Å": {"Cd–Cd": 3.96}, "lowest_mixture_of_other_formulas": [{"formula": "NH4Cl", "space_group": "P-43m", "share_of_atoms": 0.667, "formation_energy_eV_per_atom": -0.706, "structure_is_from": "the Materials Project"}, {"formula": "CdCl2", "space_group": "R-3m", "share_of_atoms": 0.333, "formation_energy_eV_per_atom": -1.429, "structure_is_from": "the Materials Project"}], "energy_above_that_mixture_meV_per_atom": -7}, "measured": ["Measured: density 2.93 g/cm³.", "Measured: density 2.93 g/cm³ (orthorhombic, 298 K)."], "structure": {"cell": {"a": 9.013, "b": 3.988, "c": 14.549}, "sites": [["N", "4c", 0.059, 0.25, 0.1762], ["H", "4c", 0.0282, 0.25, 0.1084], ["H", "4c", 0.4653, 0.25, 0.2841], ["H", "8d", 0.1227, 0.0445, 0.1923], ["Cd", "4c", 0.3347, 0.25, 0.9421], ["Cl", "4c", 0.2209, 0.25, 0.7826], ["Cl", "4c", 0.3309, 0.25, 0.5034], ["Cl", "4c", 0.4752, 0.25, 0.102]], "relaxed_in": "r²SCAN+rVV10", "before_relaxation": {"source": "a calculated one from the Materials Project", "space_group": "Pnma", "cell": {"a": 9.168, "b": 4.024, "c": 14.676}, "sites": [["N", "4c", 0.0521, 0.25, 0.1782], ["H", "4c", 0.0198, 0.25, 0.1112], ["H", "4c", 0.461, 0.25, 0.2814], ["H", "8d", 0.1151, 0.0462, 0.1938], ["Cd", "4c", 0.3348, 0.25, 0.9429], ["Cl", "4c", 0.2293, 0.25, 0.782], ["Cl", "4c", 0.3302, 0.25, 0.5016], ["Cl", "4c", 0.4756, 0.25, 0.1002]]}}, "notes_on_the_results": {"notes": ["A learned potential took the relaxation's first steps, and DFT finished it. Its relaxation looked for no distortion of lower symmetry, except any that an order of spins or orbitals brings. A separate calculation of its harmonic phonons, in the same method, gave an imaginary mode. That may mean that the crystal would distort at 0 K. These values are for the structure as given.", "Through its 6 Cl, Cd shares edges with 4 Cd. That count leaves out N.", "The strongest bonds, judged by their lengths, form chains and separate NH₄ groups, and the shortest contact between those is H–Cl at 2.26 Å. Between atoms other than H it is N–Cl at 3.21 Å.", "The formation energy is relative to N₂ molecules, H₂ molecules, hcp Cd and Cl₂ molecules.", "The relaxed crystal is itself among the listed phases, one from the Materials Project, and the Materials Project or the COD lists a sample in its space group.", "No moments survive from a start with parallel spins.", "The band gap is indirect, from a point near k = (0, 0.17, 0.5) to Γ. The least direct gap lies at Γ. Here k is in the reciprocal axes of the conventional cell."]}, "run_times": {"relaxation_and_ground_state": ["The learned potential PET-MAD, first guess at the structure, which DFT may not use (36 atoms): 14 s on 4 vCPUs (Intel Xeon).", "r²SCAN+rVV10 single point (36 atoms, 20 k-points, spin-polarised): 9 s on 16 vCPUs (AMD EPYC).", "r²SCAN+rVV10 relaxation, 2 runs (36 atoms): 13 s (72 k-points, 2 steps) and 19 s (20 k-points, 9 steps) on 16 vCPUs (AMD EPYC).", "r²SCAN+rVV10 single point with band energies, 2 runs (36 atoms, 20 k-points): 8 s (bands at 15 k-points) and 16 s (bands at 45 k-points) on 16 vCPUs (AMD EPYC).", "Together these used 18 vCPU-minutes."]}}